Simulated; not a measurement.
{"formula": "Cu2O3", "space_group": "R-3c", "property": "lattice thermal conductivity", "of": {"temperature_K": 300}, "method": {"name": "the phonons' Boltzmann equation with three-phonon, four-phonon and isotope scattering but none by spins, and wave-like tunnelling between branches, on forces from r²SCAN", "program": "The DFT code, phono3py 4.13 and FourPhonon 1.3, with our own scripts for the force constants", "known_error": "In our test of r²SCAN near 300 K on 44 crystals that are bonded in three dimensions, it lay typically 13% above single crystals' measured values and 50% above polycrystals', and one in ten was off by a factor of 2. None of those was a metal or a magnet, or held hydrogen."}, "notes": ["The conductivity is a mean over directions, for the perfect lattice as it is at 0 K, whether or not that survives to this temperature.", "The force constants were fitted to the forces in 96 randomly displaced supercells, with Born charges found by perturbation theory with PBEsol+U, on the crystal as relaxed in that, with a U of 7 eV on Cu.", "The forces are those of the antiferromagnetic state that was calculated, at 0 K. Heat that the spins carry is left out, and so is their scattering of phonons. That scattering would lower the lattice's part, above all where the spins are disordered. In our test at 300 K, MnF₂, MnO and MnTe, and NiO and Fe₂O₃ with a U, came out at 0.7 to 1.4 times their measured conductivities, but Cr₂O₃ at 3.4 times.", "The strongest bonds set the cubic forces' share, which says little of a loosely held atom.", "The carriers' medians are weighted by the heat that each mode carries, and that of the free path needn't be the product of the other two. These medians follow whichever modes still carry the heat, so more scattering can raise them.", "Branches are counted from the lowest at each wavevector.", "The phonons' mesh has 1,089 wavevectors, and a listed mode's share of the heat is that of all its equivalent wavevectors together. The modes nearest Γ also stand for the longer waves that the mesh misses, so their shares, and those of the lowest frequencies, depend on the mesh.", "Tunnelling between branches is in the conductivity, and is left out of the shares of the heat and of the medians.", "The grains' walls are taken to scatter every phonon. The values by axis within one grain have the bulk crystal's tunnelling.", "The heat capacity and the diffusivity too are the vibrations' alone.", "Wavevectors q are in the reciprocal axes of the conventional cell.", "The remaining notes are on the crystal's structure and ground state.", "r²SCAN can choose the wrong magnetic order, or give one to a crystal that really has none."], "caution": "The crystal's structure or ground state is in some doubt; see the notes after the results.", "values": {"conductivity_W_per_m_K": 28, "conductivity_by_axis_W_per_m_K": {"a": 27, "b": 27, "c": 31}, "isotopically_pure_conductivity_W_per_m_K": 29, "conductivity_in_100_nm_grains_W_per_m_K": 15, "conductivity_by_axis_within_one_100_nm_grain_W_per_m_K": {"a": 14, "b": 14, "c": 16}, "frequency_below_which_heat_is_carried_in_100_nm_grains_cm-1": {"50%": 137, "90%": 268}, "percent_of_heat_by_the_lowest_three_branches_in_100_nm_grains": 68, "lattice_thermal_diffusivity_mm2_per_s": 8.4, "isochoric_heat_capacity_MJ_per_m3_K": 3.39, "heat_carriers": {"median_free_path_nm": 81, "median_speed_km_per_s": 3.7, "median_lifetime_ps": 17, "percent_of_heat_capacity_that_carries_half_the_heat": 1.0}, "frequency_below_which_heat_is_carried_cm-1": {"50%": 95, "90%": 227}, "percent_of_heat_by_frequency_cm-1": {"0 to 50": 15, "50 to 100": 36, "100 to 150": 25, "150 to 200": 11, "200 to 250": 6, "250 to 300": 5, "over 300": 3}, "percent_of_heat_by_branch": {"1": 35, "2": 16, "3": 31, "4": 4, "5": 1, "6": 2, "7 to 30": 11}, "modes_that_carry_the_most_heat": [{"branch": 3, "at": "q = (1/11, 0, 0)", "equivalent_wavevectors": 6, "frequency_cm-1": 52, "speed_km_per_s": 7.2, "lifetime_ps": 100, "percent_of_heat": 7.4}, {"branch": 3, "at": "q = (0, 0, 1/3)", "equivalent_wavevectors": 2, "frequency_cm-1": 58, "speed_km_per_s": 6.9, "lifetime_ps": 170, "percent_of_heat": 5.2}, {"branch": 1, "at": "q = (1/11, 0, 1/3)", "equivalent_wavevectors": 6, "frequency_cm-1": 40, "speed_km_per_s": 3.7, "lifetime_ps": 230, "percent_of_heat": 4.4}, {"branch": 1, "at": "q = (1/11, 0, 0)", "equivalent_wavevectors": 6, "frequency_cm-1": 27, "speed_km_per_s": 3.8, "lifetime_ps": 140, "percent_of_heat": 2.8}, {"branch": 1, "at": "q = (0, 1/11, 1/3)", "equivalent_wavevectors": 6, "frequency_cm-1": 40, "speed_km_per_s": 3.7, "lifetime_ps": 130, "percent_of_heat": 2.5}, {"branch": 3, "at": "q = (1/11, 0, 1/3)", "equivalent_wavevectors": 6, "frequency_cm-1": 79, "speed_km_per_s": 7.0, "lifetime_ps": 28, "percent_of_heat": 1.9}, {"branch": 3, "at": "q = (1/11, 1/11, 0)", "equivalent_wavevectors": 6, "frequency_cm-1": 89, "speed_km_per_s": 7.0, "lifetime_ps": 34, "percent_of_heat": 1.9}, {"branch": 1, "at": "q = (1/11, 1/11, 1/3)", "equivalent_wavevectors": 12, "frequency_cm-1": 55, "speed_km_per_s": 3.6, "lifetime_ps": 60, "percent_of_heat": 1.8}], "heat_capacity_weighted_anharmonic_linewidth_percent_of_frequency": 0.91, "cubic_forces_at_classical_thermal_displacements_percent_of_harmonic": 15, "four_phonon_percent_of_heat_carrying_phonons_scattering": 2, "tunnelling_percent_of_conductivity": 1}, "structure": {"cell": {"a": 4.915, "c": 13.437}, "sites": [["Cu", "12c", 0, 0, 0.1521], ["O", "18e", 0.3055, 0, 0.25]], "relaxed_in": "r²SCAN", "starting_structure": "a calculated one from the Alexandria database"}, "ground_state": {"method": "r²SCAN", "program": "dft", "energy_above_hull_meV_per_atom": 66, "magnetic_order": "antiferromagnetic"}, "notes_on_the_results": {"notes": ["The conductivity would be 2% higher without four-phonon scattering, and unchanged in the relaxation-time approximation.", "Our own correction for the longest sound waves, which phono3py's mesh samples poorly, gives 13% of the conductivity.", "By the fitted force constants, the lowest optical mode at Γ is 202 cm⁻¹, moving the atoms mostly along c, with 94% of its kinetic energy on Cu; and the lowest mode of the waves that double the cell, at q = (0, 1/2, 1), is 133 cm⁻¹, with 76% of its kinetic energy on Cu and 24% on O.", "A separate calculation of its harmonic spectrum, by frozen waves, found no imaginary mode at its own wavevectors.", "The remaining notes are on the crystal's structure and ground state.", "Without a U, the gap in r²SCAN of a compound with moments on an open d shell can be several times too narrow."]}, "run_times": {"this_property": ["Drawing of randomly displaced supercells: 2 s on 4 vCPUs (AMD EPYC).", "r²SCAN single point, 100 runs (spin-polarised): from 12 s (30 atoms, 18 k-points) to 72 s (50 atoms, 50 k-points) on 16 vCPUs (AMD EPYC), summing to 34 min.", "PBEsol+U single point, 10 runs (10 atoms, spin-polarised): from 6 s (4×4×4 k-mesh, light settings) to 25 s (100 k-points) on 4 vCPUs (AMD EPYC), summing to 2.6 min.", "PBEsol+U search for the lowest filling of the orbitals, 2 runs (10 atoms, 3×3×3 k-mesh, spin-polarised, light settings): 3 to 5 s each on 4 vCPUs (AMD EPYC).", "PBEsol+U relaxation (10 atoms, 6×6×6 k-mesh, spin-polarised, 6 steps): 12 s on 16 vCPUs (AMD EPYC).", "PBEsol+U single point with band energies, 3 runs (10 atoms, 432 k-points, spin-polarised): from 11 s (bands at 165 k-points) to 16 s (bands at 250 k-points) on 16 vCPUs (AMD EPYC), summing to 38 s.", "PBEsol+U DFPT permittivity and Born charges with their ground state (10 atoms, 432 k-points, 1,024-point k-mesh for the field's response in a reduced basis, 3,888-point k-mesh for the sum of the electric susceptibility, spin-polarised): 11 min on 32 vCPUs (AMD EPYC).", "phono3py and FourPhonon, phonon Boltzmann transport with three-phonon scattering and randomly sampled four-phonon processes, after a fit of force constants to given forces (10 atoms, 1,089 three-phonon q-points): 3.4 min on 16 vCPUs (Intel Xeon).", "Together these used 16 vCPU-hours."]}}